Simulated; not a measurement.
{"series": "S in place of Si at the grain boundaries of WSi2 (C11b)", "what_changes": "the boundary", "about": "These values are gathered from the members' own records, and the series may have further members that aren't given here. A pair of members is compared in the methods that have both. The methods disagree on it if two put it in opposite orders, each by more than any stated margin, and it's otherwise too close to tell if one is within that margin. Signs are counted likewise. A percentage is null where the mean size is within the margin. Agreement between methods doesn't show that they're right.", "quantities": [{"quantity": "segregation energy, in eV: the guest's lowest form at the boundary less its lowest in the bulk, so negative where it's bound", "methods_and_checks": [{"for": ["(103)[010] symmetric tilt boundary", "(211) twin boundary", "(114)[1-10] symmetric tilt boundary"], "about": "r²SCAN relaxations, from a learned potential's search, with the other methods as single points on those structures, scaled to their own lattices. They're at 0 K, with one guest in a small periodic cell. A guest is kept to its named sort of site, in the bulk too, though it may prefer another. In our tests on 6 cases in conducting compounds, twice the area moved the lowest segregation energy by 0.03 eV on average (3% of the mean size, and at most 0.05 eV), and the change in the work of separation by 0.02 eV on average (2% of the mean size, and at most 0.03 eV). Harder searches on other potentials found a form over 0.05 eV lower, in the bulk or at the boundary, in 1 of 20 random cases, and on the faces in 1 of 20. The wider cells were of NiAl, RuAl and TiN, the searches were in those, ZrN and TaN, and neither had a silicide or an antisite. The perfect crystal's energy, from which a segregation energy counts, is corrected to a cell of 432 sites, by a method's own change there, or else by that of r²SCAN (or RPBE, for RPBE+D4). In MoSi2 and WSi2 a defect's energy can converge slowly with the cell's size. So a weak binding's sign may differ at a lower coverage. Too few measurements could be compared to pass or fail our segregation energies in conducting compounds. Against the only one, a loosely measured free energy in NiAl, r²SCAN bound the guest too strongly, by 438% of the measured size."}, {"for": ["(112)[1-10] symmetric tilt boundary"], "about": "r²SCAN relaxations, from a learned potential's search, with the other methods as single points on those structures, scaled to their own lattices. They're at 0 K, with one guest in a small periodic cell. A guest is kept to its named sort of site, in the bulk too, though it may prefer another. In our tests on 6 cases in conducting compounds, twice the area moved the lowest segregation energy by 0.03 eV on average (3% of the mean size, and at most 0.05 eV), and the change in the work of separation by 0.02 eV on average (2% of the mean size, and at most 0.03 eV). Harder searches on other potentials found a form over 0.05 eV lower, in the bulk or at the boundary, in 1 of 20 random cases, and on the faces in 1 of 20. The wider cells were of NiAl, RuAl and TiN, the searches were in those, ZrN and TaN, and neither had a silicide or an antisite. In MoSi2 and WSi2 a defect's energy can converge slowly with the cell's size. So a weak binding's sign may differ at a lower coverage. For Si sites at this twin the two cells' errors mostly cancel, so the perfect crystal's usual cell is kept. Too few measurements could be compared to pass or fail our segregation energies in conducting compounds. Against the only one, a loosely measured free energy in NiAl, r²SCAN bound the guest too strongly, by 438% of the measured size."}], "members": [{"member": "(103)[010] symmetric tilt boundary", "r²SCAN": -0.74, "PBEsol": -0.81, "RPBE": -0.85}, {"member": "(211) twin boundary", "r²SCAN": -1.31, "PBEsol": -1.24, "RPBE": -1.23}, {"member": "(112)[1-10] symmetric tilt boundary", "r²SCAN": -2.2, "PBEsol": -1.92, "RPBE": -1.89}, {"member": "(114)[1-10] symmetric tilt boundary", "r²SCAN": -1.49, "PBEsol": -1.31, "RPBE": -1.39}], "agreement": {"margin": 0.05, "all methods": {"on_each_member's_sign": {"agree": 4, "disagree": 0}, "on_each_pair's_order": {"agree": 6, "disagree": 0}}, "PBEsol against r²SCAN": {"on_each_member's_sign": {"agree": 4, "disagree": 0}, "on_each_pair's_order": {"agree": 6, "disagree": 0}, "mean_difference": 0.115, "mean_absolute_difference_as_percent_of_the_mean_size": 10.5, "mean_absolute_difference_in_changes_between_members_as_percent_of_their_mean_size": 25.4}, "RPBE against r²SCAN": {"on_each_member's_sign": {"agree": 4, "disagree": 0}, "on_each_pair's_order": {"agree": 6, "disagree": 0}, "mean_difference": 0.095, "mean_absolute_difference_as_percent_of_the_mean_size": 10.5, "mean_absolute_difference_in_changes_between_members_as_percent_of_their_mean_size": 28.1}}}, {"quantity": "change in the ideal work of separation, in eV for each guest, when the boundary is parted into two free faces, with the guest in its lowest form on or just under either face", "methods_and_checks": ["r²SCAN relaxations, from a learned potential's search, with the other methods as single points on those structures, scaled to their own lattices. They're at 0 K, with one guest in a small periodic cell. A guest is kept to its named sort of site, in the bulk too, though it may prefer another. In our tests on 6 cases in conducting compounds, twice the area moved the lowest segregation energy by 0.03 eV on average (3% of the mean size, and at most 0.05 eV), and the change in the work of separation by 0.02 eV on average (2% of the mean size, and at most 0.03 eV). Harder searches on other potentials found a form over 0.05 eV lower, in the bulk or at the boundary, in 1 of 20 random cases, and on the faces in 1 of 20. The wider cells were of NiAl, RuAl and TiN, the searches were in those, ZrN and TaN, and neither had a silicide or an antisite. Too few measurements could be compared to pass or fail our changes to cohesion in conducting compounds. r²SCAN had the right sign for 0 of 2 guests that mechanical tests find to strengthen NiAl's boundaries, or for 2 of 2 with the guest left where the cut finds it. No other compound was checked."], "members": [{"member": "(103)[010] symmetric tilt boundary", "r²SCAN": -3.12, "PBEsol": -2.35, "RPBE": -2.76}, {"member": "(211) twin boundary", "r²SCAN": -1.88, "PBEsol": -1.6, "RPBE": -1.75}, {"member": "(112)[1-10] symmetric tilt boundary", "r²SCAN": -1.06, "PBEsol": -0.99, "RPBE": -1.06}, {"member": "(114)[1-10] symmetric tilt boundary", "r²SCAN": -1.76, "PBEsol": -1.72, "RPBE": -1.71}], "agreement": {"margin": 0.05, "all methods": {"on_each_member's_sign": {"agree": 4, "disagree": 0}, "on_each_pair's_order": {"agree": 5, "disagree": 1}}, "PBEsol against r²SCAN": {"on_each_member's_sign": {"agree": 4, "disagree": 0}, "on_each_pair's_order": {"agree": 5, "disagree": 1}, "mean_difference": 0.29, "mean_absolute_difference_as_percent_of_the_mean_size": 14.8, "mean_absolute_difference_in_changes_between_members_as_percent_of_their_mean_size": 38.1}, "RPBE against r²SCAN": {"on_each_member's_sign": {"agree": 4, "disagree": 0}, "on_each_pair's_order": {"agree": 5, "disagree": 0, "too_close_to_tell": 1}, "mean_difference": 0.135, "mean_absolute_difference_as_percent_of_the_mean_size": 6.9, "mean_absolute_difference_in_changes_between_members_as_percent_of_their_mean_size": 18.4}}}]}